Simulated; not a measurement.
{"formula": "Al2Se2S", "space_group": "Imm2", "property": "Seebeck coefficient against doping and temperature", "of": {"carriers": "holes"}, "method": {"name": "Boltzmann equation at a constant relaxation time, on r²SCAN's bands with spin–orbit coupling and without rVV10", "program": "The DFT code and BoltzTraP2 26.3.1", "known_error": "In our only tests with gaps over 1 eV in r²SCAN, on three oxides and TiCoSb, whose gaps reach 2.2 eV, it fell short of all 14 measured coefficients, typically by a third."}, "notes": ["BoltzTraP2 interpolated the bands from 227 k-points that symmetry leaves distinct, and misses further points near the edges by about 1 meV.", "Each mass is that of one parabolic band with as many holes and the same conductivity or Seebeck coefficient.", "While one sign of carrier conducts, the coefficient depends on how the relaxation time changes with energy, and not on its length. The second set of values has scattering in proportion to the density of states, which in doped crystals missed measurements by more, nearly always falling short, and sometimes had the wrong sign.", "The highest power factor is sought among the dopings of 10¹⁷ to 10²¹ per cm³ that give the coefficient the carriers' own sign, and leave the Fermi level within 0.5 eV of the gap.", "Doping only moves the Fermi level in the static crystal's bands, which is crude at 10²¹ per cm³. Phonon drag and polarons are left out, and whether the crystal can be so doped or so heated isn't calculated.", "The remaining notes are on the crystal's structure and ground state.", "The gap in r²SCAN+rVV10 is typically 20 to 30% too narrow, by our tests."], "caution": "Some of these results are doubtful; see the notes after them.", "values": {"net_doping_per_cm3": [1e+18, 1e+19, 1e+20, 1e+21], "seebeck_coefficient_microvolt_per_K": {"300 K": [589, 392, 204, 62], "600 K": [680, 481, 286, 108], "900 K": [724, 525, 328, 139]}, "seebeck_coefficient_with_scattering_by_density_of_states_microvolt_per_K": {"300 K": [528, 332, 150, 30], "600 K": [622, 425, 232, 74], "900 K": [678, 480, 285, 113]}, "seebeck_coefficient_by_axis_microvolt_per_K": {"a": {"300 K": [593, 396, 208, 66], "600 K": [686, 488, 293, 115], "900 K": [730, 532, 335, 144]}, "b": {"300 K": [559, 361, 170, 15], "600 K": [626, 428, 230, 42], "900 K": [666, 468, 270, 82]}, "c": {"300 K": [585, 387, 198, 37], "600 K": [655, 457, 260, 63], "900 K": [688, 490, 291, 93]}}, "conductivity_over_relaxation_time_1e18_per_ohm_m_s": {"300 K": [0.023, 0.23, 2.2, 20], "600 K": [0.021, 0.21, 2.0, 18], "900 K": [0.018, 0.18, 1.8, 16]}, "conductivity_over_relaxation_time_by_axis_1e18_per_ohm_m_s": {"a": {"300 K": [0.054, 0.54, 5.4, 51], "600 K": [0.052, 0.52, 5.1, 47], "900 K": [0.047, 0.47, 4.7, 43]}, "b": {"300 K": [0.0052, 0.052, 0.47, 2.1], "600 K": [0.0034, 0.034, 0.31, 1.7], "900 K": [0.0023, 0.023, 0.22, 1.3]}, "c": {"300 K": [0.0083, 0.083, 0.82, 6.1], "600 K": [0.0069, 0.068, 0.66, 4.7], "900 K": [0.0052, 0.052, 0.51, 3.7]}}, "fermi_level_below_the_valence_band_top_eV": {"300 K": [-0.11, -0.05, 0.02, 0.15], "600 K": [-0.28, -0.16, -0.04, 0.14], "900 K": [-0.47, -0.29, -0.11, 0.11]}, "conductivity_mass_in_electron_masses": {"300 K": [1.2, 1.2, 1.3, 1.4], "600 K": [1.4, 1.4, 1.4, 1.6], "900 K": [1.5, 1.5, 1.6, 1.8]}, "seebeck_mass_in_electron_masses": {"300 K": [2.1, 2.1, 2.1, 2.1], "600 K": [2.1, 2.1, 2.1, 2.0], "900 K": [2.0, 2.0, 2.0, 1.8]}, "highest_power_factor_over_relaxation_time_1e10_W_per_m_K2_s": {"300 K": 11, "600 K": 24, "900 K": 32}, "doping_at_that_power_factor_per_cm3": {"300 K": 3e+20, "600 K": 5e+20, "900 K": 6e+20}, "seebeck_coefficient_at_that_power_factor_microvolt_per_K": {"300 K": 130, "600 K": 163, "900 K": 175}, "gap_of_these_bands_eV": 2.67}, "structure": {"cell": {"a": 3.814, "b": 11.353, "c": 5.498}, "sites": [["Al", "4d", 0, 0.1558, 0], ["Se", "4d", 0, 0.3386, 0.2267], ["S", "2a", 0, 0, 0.2333]], "relaxed_in": "r²SCAN+rVV10", "starting_structure": "a calculated one, made by putting other elements into a structure from the Materials Project or the Crystallography Open Database and relaxing it with the learned potential PET-OMat"}, "ground_state": {"method": "r²SCAN+rVV10", "program": "dft", "energy_above_hull_meV_per_atom": 19, "magnetic_order": "none"}, "notes_on_the_results": {"notes": ["The bands have a gap of 2.67 eV, against a gap of 2.67 eV without spin–orbit coupling.", "Within 0.3 eV of their top, the valence bands have maxima at the zone-boundary point k = (0, 1, 0) (one valley). Here k is in the reciprocal axes of the conventional cell. Valleys with a barrier of under 15 meV between them count as one.", "The values without an axis are for grains of all orientations side by side. It can conduct under 5% as well along b as it does at best, so the coefficient there is of little use."]}, "run_times": {"this_property": ["r²SCAN single point, 2 runs (5 atoms): 7 s (72 k-points) and 10 s (320 k-points) on 4 vCPUs (AMD EPYC).", "r²SCAN single point with band energies, 2 runs (5 atoms, 72 k-points): 6 s (bands at 4 k-points) and 11 s (bands at 96 k-points) on 4 vCPUs (AMD EPYC).", "r²SCAN+SOC single point with band energies, 3 runs (5 atoms, 72 k-points): from 8 s (bands at 61 k-points) to 11 s (bands at 129 k-points) on 16 vCPUs (AMD EPYC), summing to 28 s.", "BoltzTraP2, band interpolation and Boltzmann transport (5 atoms, 12 bands, 227 irreducible k-points): 11 s on 4 vCPUs (Intel Xeon).", "BoltzTraP2, band interpolation and search for valleys (5 atoms, 12 bands, 227 irreducible k-points): 4 s on 4 vCPUs (Intel Xeon).", "Together these used 11 vCPU-minutes."]}}